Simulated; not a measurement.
{"formula": "TlHCO2", "space_group": "Pnna", "property": "point defect", "of": {"defect": "S on O's site"}, "method": {"name": "r²SCAN supercell at one k-point, searched from several starting structures in PBEsol, relaxed in VASP, given its energies by single points in our DFT code, corrected for its size, and set against HSE06's band edges", "program": "VASP 6.6.1 for the supercells' structures, with our DFT code for their energies, our DFT code for the band edges and the permittivity, and pydefect 0.10.1 for the correction", "known_error": "This sort of defect wasn't checked systematically, but donors' levels deeper than 0.1 eV were 0.4 eV from measured ones on average, and anion vacancies' 0.6 eV, and localised holes were up to 0.8 eV too deep; formation energies were 0.5 eV off for Schottky and Frenkel pairs, nearly all in halides, and a like calculation of neutral oxygen vacancies was 0.8 eV off. All those tests but the oxygen vacancies' had VASP's energies for the supercells, and not our DFT code's. The cells weren't relaxed again in our DFT code, which would usually change the energies only slightly. A capture's relaxation and emission peak are more sensitive to that."}, "notes": ["An electron that might trap itself beside it wasn't sought. Only the nearest neighbours are listed, so longer bonds may be left out. In such a compound of Tl, HSE06's gap may be too wide as well as too narrow, and the levels' depths err with it. The edges' error also passes into the formation energies of charged states, and of those with a shallow or localised carrier.", "The remaining notes are on the crystal's structure and ground state.", "The gap in r²SCAN is typically 20 to 30% too narrow, by our tests.", "With spin–orbit coupling a gap in r²SCAN is usually too narrow, so it needn't be nearer the real one than the gap without."], "caution": "Some of these results are doubtful; see the notes after them.", "values": {"host_band_gap_eV": 4.41, "stable_charges": [1, 0], "further_charges_may_be_stable": true, "transition_levels": [{"charges": "+1/0", "above_valence_band_eV": 0.92, "below_conduction_band_eV": 3.49, "kind": "hole localised at the defect"}], "formation_energy_with_fermi_level_at_valence_band_top_eV": {"+1": 0.06, "0": 0.98}, "formation_energy_with_fermi_level_in_mid_gap_eV": 0.98, "growth_for_these_energies": {"chemical_potentials_from_elements_at_0_K_eV": {"S": -0.56, "O": -2.2}, "in_equilibrium_with": ["the phases into which the crystal would decompose, in its place", "elemental C", "solid H₂O from the Materials Project", "solid Tl₂CO₃ from the Materials Project", "solid Tl₂S from the Materials Project", "solid TlHCO₃ (structure by analogy)"]}, "unpaired_electrons": {"+1": 1, "0": 0}, "capture_of_a_carrier": {"charge_before": 1, "captures": "electron", "zero_phonon_line_eV": 3.49, "relaxation_energy_eV": 1.23, "mean_phonon_energy_meV": 48, "huang_rhys_factor": null, "classical_barrier_to_nonradiative_capture_eV": 1.04, "emission_peak_if_radiative_eV": 2.26, "emission_width_at_300_K_eV": 0.67}}, "structure": {"cell": {"a": 6.759, "b": 7.926, "c": 5.814}, "sites": [["Tl", "4c", 0.25, 0, 0.2364], ["H", "4d", 0.6659, 0.25, 0.25], ["C", "4d", 0.8296, 0.25, 0.25], ["O", "8e", 0.0842, 0.6702, 0.592]], "relaxed_in": "r²SCAN", "starting_structure": "a calculated one from the Materials Project"}, "ground_state": {"method": "r²SCAN", "program": "our DFT code", "energy_above_hull_meV_per_atom": 106, "magnetic_order": "none"}, "notes_on_the_results": {"notes": ["Charges from +2 to −2 were calculated, in a supercell of 80 atoms whose images lie 11.6 Å apart. There, at one mean-value k-point, away from Γ, VASP relaxed 18 defect structures with PBEsol, and then, with r²SCAN, the best at each charge that the defect held. A relaxation stops, often at its first step in the second functional, once it is predicted to gain under 4 meV more in the first or 8 meV in the second, and that gain is counted. One that runs out of steps may have up to 50 meV left. The size correction (after Kumagai and Oba) uses a static permittivity of 7 to 23 by axis. Of two sites it is on the one that is lowest at a charge of 0, by 0.03 eV in PBEsol. Its other charges were started only there, and on another site its levels may differ.", "Aligned by the mean electrostatic potential, HSE06's valence-band top lies 0.42 eV below r²SCAN's, and its conduction-band bottom 0.26 eV above r²SCAN's, whose gap is 3.72 eV with the supercell's settings. These values leave out spin–orbit coupling, which narrows the ground state's gap by 0.26 eV. Unless it is said below, a deep level stays put while those edges move, so its depth changes by that edge's shift.", "The formation energies and levels are from single points in our DFT code with r²SCAN, at the same k-point, on the structures that VASP relaxed: the perfect cell's and the defect's at charges of +2, +1, 0, −1 and −2, and also as the trapped hole distorts it. The elements' energies are our DFT code's too, as the chemical potentials are. The structures, the spins, the orbitals that decide which states count and the relaxation that follows a capture are VASP's. So are r²SCAN's own gap and band edges above, and the energy by which the perfect crystal traps a carrier, which therefore compares only roughly with the energies here.", "At the level (+1/0) the hole is localised on and around one Tl (one with 4 O and 1 S neighbours). Its energy is taken from the orbital that it empties, in the distorted cell with that orbital filled, since r²SCAN would spread it out, and moves with the valence-band top from r²SCAN to HSE06.", "At a charge of 0, it has 1 C at 1.69 Å, where O had 1 C at 1.26 Å, and lies 0.3 Å off the site. At a charge of −1, with one unpaired electron and 60% of the atoms' spin on one C, it has 1 C at 1.74 Å, where O had 1 C at 1.26 Å, and lies 0.6 Å off the site. At a charge of −2, it has 1 C at 1.85 Å, where O had 1 C at 1.26 Å, and lies 0.7 Å off the site, and 3 H atoms have moved 0.6 to 0.7 Å off their sites. At a charge of +1 the defect has the localised hole. 40% of its orbital is on one Tl, with 20% on one S and 10% on one O nearby. The Tl's 4 bonds to O, of 2.62 to 2.79 Å, shorten by between 0.16 and 0.23 Å, and its bond to S, of 3.36 Å, shortens by 0.54 Å. The Tl moves 0.32 Å relative to those neighbours. Of the atoms that hold it, one S and one Tl close from 3.36 to 2.82 Å.", "By these energies the crystal can't form from H₂ and O₂ at 1000 K and 1 bar (−0.71 eV for H and −1.10 eV for O), so, of the growths that its competing phases allow, the one that needs the least of those gases is taken, whether or not it is the best. These energies put the crystal 106 meV per atom above its competing phases of other formulas, so it is taken as level with them, which narrows the chemical potentials' range or fixes them.", "At a charge of +1 the defect can capture an electron from the conduction-band bottom, which frees 3.49 eV. The atoms then move, by 7.6 amu^½ Å in mass-weighted distance, and give 1.23 eV to phonons, so the emission peaks at 2.26 eV. Of that relaxation, 0.36 eV is the correction for the cell's size, mostly for the ions' polarisation beyond it. The motion and its forces are only those within the cell. By the forces that set off that motion, the phonons' mean energy is 48 meV, and so the Huang–Rhys factor is 25. That makes the band 0.57 eV wide at half its height in the cold, and 0.67 eV at 300 K. The two states' parabolas cross 1.0 eV up, which is the classical barrier to capture without light. Any error in HSE06's gap passes into these energies. Stiff modes rule the phonons' mean energy, and far softer ones the atoms' motion, so that Huang–Rhys factor can't be trusted. The electron is taken from its band's edge, though by this method it first traps itself in this crystal, by 0.49 eV, which would lower the zero-phonon line by as much. In our tests in GaN, this method's emission peaks were 0.15 to 0.9 eV too low.", "These further numbers aren't settled. A state at a charge of +2 isn't counted, since this method can't put a further, loosely held hole on the same footing as the trapped first one. If it is counted, then by r²SCAN's own states, at +2, +1, 0, −1 and −2, without the trapped one, (+2/0) lies 0.74 eV above the valence-band top.", "At a charge of −1, but for the move of the conduction-band bottom to HSE06's, electrons are bound hardly more deeply than in the perfect crystal, if at all, and may lie on the host. So that charge isn't counted. By this method a hole also traps itself in the perfect crystal, by 0.57 eV, so no more than the rest of its depth binds it to the defect. Whether a charge more negative than 0 is stable isn't known, since that turns on an energy that this method can't give.", "These numbers aren't settled, and are only for information. With the Fermi level at the valence-band top, the formation energy came out at 4.68 eV at a charge of −1 and 8.72 eV at −2. Counted from the valence-band top, the runs put the level (0/−1) at 3.70 eV and the level (−1/−2) at 4.04 eV.", "No growth is in equilibrium with so unstable a crystal. Its own atoms' chemical potentials are on average 0.11 eV higher than those that are used, and one element's may be many times that, which would shift the formation energies, but not the levels. The supercell's shape and volume were held, and the strain around this S reaches its images, so the formation energies may be too high or too low.", "The remaining notes are on the crystal's structure and ground state.", "The crystal's relaxation began in space group Pna2_1 with 20 atoms in the primitive cell, and ended within 0.03 Å of the higher symmetry of space group Pnna."]}, "run_times": {"this_property": ["Our DFT code, r²SCAN single point, 2 runs (20 atoms): 9 s (36 k-points) and 17 s (120 k-points) on 4 vCPUs (AMD EPYC).", "Our DFT code, HSE06 single point (20 atoms, 24 k-points): 33 s on 16 vCPUs (AMD EPYC).", "Our DFT code, r²SCAN single point with band energies (20 atoms, 64 k-points, bands at 4 k-points): 13 s on 4 vCPUs (AMD EPYC).", "Our DFT code, r²SCAN DFPT Γ-point phonons, permittivity and Born charges with their ground state (20 atoms, 36 k-points, further k-points of its own for the field's response): 43 s on 16 vCPUs (AMD EPYC).", "pydefect, finite-size charge corrections, 23 runs: 2 to 4 s each on 4 vCPUs (AMD EPYC), summing to 69 s.", "Our DFT code, r²SCAN single point, 7 runs (80 atoms, 1 k-point): from 15 s to 52 s on 4 vCPUs (Intel Xeon), summing to 3.7 min.", "Our DFT code, r²SCAN single point with band energies (20 atoms, 64 k-points, bands at 14 k-points): 18 s on 4 vCPUs (Intel Xeon).", "Its runs, timed or not, include those on the perfect crystal, and any on an element, but not those behind its hull of competing phases."]}}